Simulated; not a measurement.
{"formula": "Ag3AuTe2", "space_group": "Ibam", "property": "band gap", "method": {"name": "HSE06, without phonons or spin–orbit coupling, but for the values that name the coupling", "program": "dft", "known_error": "In our tests HSE06 closed several narrow gaps, of up to 0.3 eV, and an optical one of 0.75 eV. A zero can also be false where the real crystal has a lower symmetry."}, "notes": ["The calculation keeps the crystal's symmetry, so it could miss a gap that needs orbitals or charges to order, or atoms to pair.", "The remaining notes are on the crystal's structure and ground state.", "r²SCAN+rVV10 puts Cu's and Ag's filled d levels too high, so such a compound's gap is typically 0.6 to 1.1 eV too narrow, and can close."], "values": {"band_gap_eV": 0.0, "band_gap_with_spin_orbit_eV": 0.0}, "measured": ["Measured on Ag3AuTe2 (cubic petzite, I4132): band gap 0.58 eV (powder, 300 K, UV-Vis-NIR diffuse reflectance)."], "structure": {"cell": {"a": 7.48, "b": 10.156, "c": 7.737}, "sites": [["Ag", "4a", 0, 0, 0.25], ["Ag", "8g", 0, 0.2902, 0.25], ["Au", "4d", 0.5, 0, 0], ["Te", "8j", 0.2081, 0.1431, 0]], "relaxed_in": "r²SCAN+rVV10", "starting_structure": "a calculated one from the Alexandria database"}, "ground_state": {"method": "r²SCAN+rVV10", "program": "dft", "energy_above_hull_meV_per_atom": 85, "band_gap_eV": 0.0, "band_gap_with_spin_orbit_eV": 0.0, "magnetic_order": "none"}, "notes_on_the_results": {"notes": ["The bands touch, cross or nearly do, so any gap is under 0.05 eV.", "The band edges aren't followed once the gap has closed, so how far the bands overlap or have crossed is unknown.", "When HSE06 is made self-consistent with spin–orbit coupling, any gap is still under 0.05 eV.", "The remaining notes are on the crystal's structure and ground state.", "Another structure of this formula, a measured one (COD 1509890) in space group I4_132, lies 82 meV per atom below the crystal.", "Spin–orbit coupling takes the ground state's density of states at the Fermi level from 0.10 to 0.04 per eV per atom."]}, "run_times": {"this_property": ["HSE06 single point with band energies (12 atoms, 4×4×4 k-mesh, bands at 6 k-points): 37 s on 16 vCPUs (AMD EPYC).", "HSE06 single point (12 atoms, 4×4×4 k-mesh): 20 s on 16 vCPUs (AMD EPYC).", "HSE06+SOC single point with band energies (12 atoms, 4×4×4 k-mesh, bands at 3 k-points): 8.7 min on 32 vCPUs (Intel Xeon).", "Together these used 4.9 vCPU-hours."]}}